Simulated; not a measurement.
{"formula": "CoIr", "space_group": "I4_1/amd", "property": "electric field gradients and quadrupole couplings", "method": {"name": "r²SCAN", "program": "dft", "known_error": "These runs use the DFT code's usual PAW data, as the ground state did."}, "notes": ["The gradients are for atoms at rest. Vzz is the tensor's principal value of largest size. A coupling is the size of eQVzz/h, for the isotope's tabulated quadrupole moment Q (Stone, IAEA, INDC(NDS)-0833, 2021).", "Spin–orbit coupling is left out, which can move the gradients at and beside Ir. In our tests it moved some heavy elements' by next to nothing, and Bi's in Bi₂Se₃ by over half.", "The gradients are those of the magnetic state, whose order, uneven filling of the orbitals or slight distortion can give a site a gradient or an asymmetry that the structure's symmetry forbids. Where it makes a site's atoms differ, the largest is given. An NQR line leaves out the hyperfine field of that order, which would split it.", "The remaining notes are on the crystal's structure and ground state.", "r²SCAN puts the magnetic metals Cr, Fe and Co too low in energy beside many of their compounds, so one that has been made can seem unstable, most of all where that element is among its competing phases.", "A non-collinear magnetic order, of which none was calculated, may be lower.", "r²SCAN can give a metal moments that are too large, or that the real one lacks, and can choose the wrong order."], "caution": "Some of these results are doubtful; see the notes after them.", "structure": {"origin_choice": 2, "cell": {"a": 3.7, "c": 7.379}, "sites": [["Co", "4a", 0, 0.75, 0.125], ["Ir", "4b", 0, 0.25, 0.375]], "relaxed_in": "r²SCAN", "starting_structure": "a calculated one from the Alexandria database"}, "values": {"sites": {"Co": {"Vzz_1e21_V_per_m2": 3.23, "asymmetry": 0.0, "isotope": "59Co", "quadrupole_coupling_size_MHz": 32.8, "highest_NQR_line_MHz": 7.03}, "Ir": {"Vzz_1e21_V_per_m2": -2.48, "asymmetry": 0.0, "Vzz_axis": "along c", "isotope": "191Ir", "quadrupole_coupling_size_MHz": 48.8, "highest_NQR_line_MHz": 24.4}}}, "ground_state": {"method": "r²SCAN", "program": "dft", "energy_above_hull_meV_per_atom": 60, "magnetic_order": "ferromagnetic"}, "notes_on_the_results": {"notes": ["By Löwdin's projections in the DFT code, Ir's d orbitals hold 7.97 electrons, and dxy + dx²−y² − (dxz + dyz)/2 − dz² is +0.07, with z along the axis of Vzz. These counts move charge from anions to cations, so they compare only between sites with like neighbours, and to about 0.03 electron. A positive imbalance makes Vzz more positive, but uneven p orbitals, which aren't counted, often outweigh it.", "The gradient at Ir is less sure than the known error says.", "At Co, a coarser mesh of k-points may change the gradient by up to a quarter, or by 0.04 × 10²¹ V/m² where it is small.", "The remaining notes are on the crystal's structure and ground state.", "Another structure of this formula, one from the Materials Project in space group P-6m2, lies 49 meV per atom below the crystal."]}, "run_times": {"this_property": ["r²SCAN single point with electric field gradients (4 atoms, 21,296 k-points, spin-polarised): 2.1 min on 16 vCPUs (Intel Xeon).", "r²SCAN single point with electric field gradients on a coarser k-mesh as a check (4 atoms, 8,192 k-points, spin-polarised): 85 s on 4 vCPUs (Intel Xeon).", "r²SCAN single point (4 atoms, 4,800 k-points, spin-polarised): 1.7 min on 4 vCPUs (AMD EPYC).", "Together these used 46 vCPU-minutes."]}}